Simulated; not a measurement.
{"formula": "Na2BaTa2O7", "space_group": "I4/mmm", "property": "orbital make-up of the electronic states", "method": {"name": "r²SCAN, with Löwdin's projections of the states", "program": "our DFT code", "known_error": "In our tests on 61 crystals, our DFT code and VASP agreed within 0.05 eV on a centre and 1 point on a share nine times in ten, but another choice of orbitals often changes a share by 10 to 60% of itself, and typically moves a centre by 0.1 eV, or by 0.3 for an early metal's d and 0.7 for a metal's p."}, "notes": ["Our DFT code projects the states on free atoms' orbitals, made orthogonal by Löwdin's method, and our own script averages over energy, so counts and shares are approximate.", "A shell's centre is the mean energy of the middle 80% of its filled states, over all its element's atoms, and its marks are the means around their 10% and 90% points. Its count includes its share of the bonds, so a formally empty shell has one too.", "What a shell has below the lowest energy that is counted, as in the 2s bands of N, O and F, is left out, so its count can be short.", "Energies are from the valence-band top, and states are counted down to −12 eV, or −17 for Ba 5p. A shell may have gaps between its marks, so its centre is a mean and needn't be a level. Weight in a distant band can pull a mark far out, and the centre too.", "The shares of the highest filled and the lowest empty state are means over any states that are degenerate with them. Those within 0.3 eV can differ, since a flatter band nearby can outweigh that state.", "The rest of the states lies in shells that aren't named, such as most elements' outer s, or in no orbital, as between the atoms. Most metals' empty p shells aren't projected on, so their neighbours' counts and shares take in part of that weight.", "The empty d shell of Ba is projected on for the shares, and not for the counts.", "The d shell of Ba is wide enough to take in part of the neighbours' states, so its weight in the filled states can be too high.", "These states are calculated without spin–orbit coupling, which would split Ba 5p and Ta 5d.", "The remaining notes are on the crystal's structure and ground state.", "The gap in r²SCAN is typically 20 to 30% too narrow, by our tests."], "values": {"filled_shells": {"Ba 5p": {"electrons_per_atom": 5.9, "centre_eV": -10.18, "lower_mark_eV": -10.5, "upper_mark_eV": -8.1}, "Ta 5d": {"electrons_per_atom": 2.4, "centre_eV": -3.64, "lower_mark_eV": -5.3, "upper_mark_eV": -2.0}, "O 2p": {"electrons_per_atom": 5.0, "centre_eV": -2.21, "lower_mark_eV": -4.5, "upper_mark_eV": -0.6}}, "shares_within_0.3_eV_of_the_valence_band_top_percent": {"O 2p": 96, "Ba 5d": 1, "Ta 5d": 1, "the rest": 2}, "shares_within_0.3_eV_of_the_conduction_band_bottom_percent": {"Ta 5d": 95, "O 2p": 3, "Ba 5d": 2, "the rest": 1}, "shares_of_the_highest_filled_state_percent": {"O 2p": 97, "Ta 5d": 1, "the rest": 2}, "shares_of_the_lowest_empty_state_percent": {"Ta 5d": 97, "Ba 5d": 3}}, "structure": {"cell": {"a": 3.986, "c": 20.611}, "sites": [["Na", "4e", 0, 0, 0.1957], ["Ba", "2a", 0, 0, 0], ["Ta", "4e", 0, 0, 0.3935], ["O", "2b", 0, 0, 0.5], ["O", "4e", 0, 0, 0.3047], ["O", "8g", 0, 0.5, 0.0984]], "relaxed_in": "r²SCAN", "starting_structure": "a calculated one, made by putting other elements into a structure from the Materials Project or the Crystallography Open Database and relaxing it with the learned potential PET-OMat"}, "ground_state": {"method": "r²SCAN", "program": "our DFT code", "energy_above_hull_meV_per_atom": 27, "magnetic_order": "none"}, "notes_on_the_results": {"notes": ["The highest energy at which Ba 5p holds most of the states is −9.90 eV, and the next band begins 4.10 eV above that."]}, "run_times": {"this_property": ["Our DFT code, r²SCAN single point with density of states, 2 runs (12 atoms, 7×7×7 k-mesh, 14×14×14 k-mesh for the density of states): 10 to 14 s each on 16 vCPUs (AMD EPYC).", "Of these, the runs added for the analysis of the shells (methods run: r²SCAN) used 2.7 vCPU-minutes.", "Of these, the runs added for the analysis of the band edges (methods run: r²SCAN) used 3.7 vCPU-minutes.", "A calculation may also rest on runs that weren't added for it."]}}